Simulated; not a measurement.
{"formula": "RuGe", "space_group": "P2_13", "property": "formation and cohesive energy", "units": {"formation energy": "eV per atom", "cohesive energy": "eV per atom"}, "notes": ["These energies are for 0 K, without zero-point motion, and without spin–orbit coupling unless their method names it.", "The starting structure is a calculated one from the Materials Project, with 8 atoms in the primitive cell.", "A method without structure_from relaxed the crystal itself. Its time sums all of its runs on this crystal, with any search of magnetic orders. A method with structure_from starts from that ground state, whose runs its time leaves out, and so does one with relaxed_again_from, which then relaxes the crystal by its own method. Runs on elements and free atoms, which many crystals share, are mostly left out too. Machines differ, so like runs' times can differ severalfold. K-points are counted before symmetry."], "calculated": {"learned potentials": [{"method": "MACE-MPA-0 (a learned potential that was trained on PBE), at its own relaxed structure and not DFT's", "program": "UPET 0.3.1; MACE 0.3.16; ASE 3.30", "values": {"formation energy": -0.29}, "vCPU_hours": 0.25, "longest_run": "The learned potentials MACE-MPA-0, PET-MAD, PET-OMat and PET-OMATPES, relaxation in each (40 atoms): 77 s on 4 vCPUs (Intel Xeon)", "time_is_shared_with": ["PET-MAD", "PET-OMATPES", "PET-OMat"]}, {"method": "PET-MAD (a learned potential that was trained on r²SCAN), at its own relaxed structure and not DFT's", "program": "UPET 0.3.1; MACE 0.3.16; ASE 3.30", "values": {"formation energy": -0.264}, "vCPU_hours": 0.25, "longest_run": "The learned potentials MACE-MPA-0, PET-MAD, PET-OMat and PET-OMATPES, relaxation in each (40 atoms): 77 s on 4 vCPUs (Intel Xeon)", "time_is_shared_with": ["PET-OMATPES", "PET-OMat", "MACE-MPA-0"]}, {"method": "PET-OMat (a learned potential that was trained on PBE), at its own relaxed structure and not DFT's", "program": "UPET 0.3.1; MACE 0.3.16; ASE 3.30", "values": {"formation energy": -0.25}, "vCPU_hours": 0.25, "longest_run": "The learned potentials MACE-MPA-0, PET-MAD, PET-OMat and PET-OMATPES, relaxation in each (40 atoms): 77 s on 4 vCPUs (Intel Xeon)", "time_is_shared_with": ["PET-MAD", "PET-OMATPES", "MACE-MPA-0"]}, {"method": "PET-OMATPES (a learned potential that was trained on r²SCAN), at its own relaxed structure and not DFT's", "program": "UPET 0.3.1; MACE 0.3.16; ASE 3.30", "values": {"formation energy": -0.283}, "vCPU_hours": 0.25, "longest_run": "The learned potentials MACE-MPA-0, PET-MAD, PET-OMat and PET-OMATPES, relaxation in each (40 atoms): 77 s on 4 vCPUs (Intel Xeon)", "time_is_shared_with": ["PET-MAD", "PET-OMat", "MACE-MPA-0"]}], "the local density approximation": [{"method": "LDA", "program": "our DFT code", "notes": ["Its PAW files were made for PBE, and in tests two programs' LDA formation energies typically differed by 0.01 eV per atom, and by 0.02 in oxides."], "values": {"formation energy": -0.303}, "vCPU_hours": 0.052, "longest_run": "Our DFT code, LDA relaxation (8 atoms, 250 k-points, 5 steps): 7 s on 4 vCPUs (AMD EPYC)"}], "GGAs": [{"method": "AM05", "program": "VASP 6.6.1", "values": {"formation energy": -0.324}}, {"method": "BLYP", "program": "our DFT code", "values": {"formation energy": -0.082}, "vCPU_hours": 0.067, "longest_run": "Our DFT code, BLYP single point with band energies (8 atoms, 432 k-points, bands at 141 k-points): 13 s on 4 vCPUs (AMD EPYC)"}, {"method": "PBE", "program": "VASP 6.6.1", "values": {"formation energy": -0.253}}, {"method": "PBE", "program": "our DFT code", "values": {"formation energy": -0.261}, "vCPU_hours": 0.054, "longest_run": "Our DFT code, PBE single point (8 atoms, 5×5×5 k-mesh, spin-polarised, light settings): 9 s on 4 vCPUs (Intel Xeon)"}, {"method": "PBEsol", "program": "our DFT code", "values": {"formation energy": -0.316}, "vCPU_hours": 0.052, "longest_run": "Our DFT code, PBEsol relaxation (8 atoms, 250 k-points, 5 steps): 7 s on 4 vCPUs (AMD EPYC)"}, {"method": "PBEsol", "program": "VASP 6.6.1", "values": {"formation energy": -0.309}}, {"method": "revPBE", "program": "our DFT code", "values": {"formation energy": -0.248}, "vCPU_hours": 0.049, "longest_run": "Our DFT code, revPBE single point with band energies (8 atoms, 250 k-points, bands at 71 k-points): 8 s on 4 vCPUs (AMD EPYC)"}, {"method": "RPBE", "program": "our DFT code", "values": {"formation energy": -0.242}, "vCPU_hours": 0.048, "longest_run": "Our DFT code, RPBE single point with band energies (8 atoms, 250 k-points, bands at 71 k-points): 8 s on 4 vCPUs (AMD EPYC)"}], "GGAs with dispersion forces": [{"method": "BEEF-vdW", "program": "VASP 6.6.1", "values": {"formation energy": -0.24}}, {"method": "optB86b-vdW", "program": "VASP 6.6.1", "values": {"formation energy": -0.26}}, {"method": "optB88-vdW", "program": "VASP 6.6.1", "values": {"formation energy": -0.202}}, {"method": "PBE+D3", "program": "our DFT code", "values": {"formation energy": -0.329}, "vCPU_hours": 0.063, "longest_run": "Our DFT code, PBE+D3 single point (8 atoms, 5×5×5 k-mesh, spin-polarised, light settings): 9 s on 4 vCPUs (Intel Xeon)"}, {"method": "rev-vdW-DF2", "program": "VASP 6.6.1", "values": {"formation energy": -0.241}}, {"method": "revPBE+D3", "program": "our DFT code", "values": {"formation energy": -0.382}, "vCPU_hours": 0.053, "longest_run": "Our DFT code, revPBE+D3 single point with band energies (8 atoms, 250 k-points, bands at 71 k-points): 8 s on 4 vCPUs (AMD EPYC)"}, {"method": "rVV10", "program": "VASP 6.6.1", "values": {"formation energy": -0.175}}, {"method": "vdW-DF-cx", "program": "VASP 6.6.1", "values": {"formation energy": -0.293}}, {"method": "vdW-DF2", "program": "VASP 6.6.1", "values": {"formation energy": -0.018}}, {"method": "vdW-DF3-opt2", "program": "VASP 6.6.1", "values": {"formation energy": -0.243}}, {"method": "BEEF-vdW, with its ensemble's spread", "program": "VASP 6.6.1", "relaxed_again_from": "r²SCAN", "uncertainty_of_the_calculation": {"formation energy": 0.14}, "values": {"formation energy": -0.24}}], "meta-GGAs": [{"method": "LAK", "program": "VASP 6.6.1", "values": {"formation energy": -0.278}}, {"method": "MS2", "program": "VASP 6.6.1", "values": {"formation energy": -0.376}}, {"method": "OFR2", "program": "VASP 6.6.1", "notes": ["In our tests this functional took one or more elements, which it isn't run on, to energies that seem too low by over 0.1 eV per atom. A compound could do the same."], "values": {"formation energy": -0.246}}, {"method": "revTPSS", "program": "VASP 6.6.1", "notes": ["In our tests this functional took one or more elements, which it isn't run on, to energies that seem too low by over 0.1 eV per atom. A compound could do the same."], "values": {"formation energy": -0.375}}, {"method": "r²SCAN", "program": "our DFT code", "values": {"formation energy": -0.264, "cohesive energy": 5.35}, "vCPU_hours": 0.091, "longest_run": "Our DFT code, r²SCAN relaxation (8 atoms, 250 k-points, 5 steps): 16 s on 4 vCPUs (Intel Xeon Platinum 8259CL)"}, {"method": "r²SCAN", "program": "VASP 6.6.1", "values": {"formation energy": -0.265, "cohesive energy": 5.34}}, {"method": "r²SCAN", "program": "ABINIT 10.8.3", "values": {"formation energy": -0.252}}, {"method": "r²SCAN+D3", "program": "our DFT code", "values": {"formation energy": -0.296}, "vCPU_hours": 0.057, "longest_run": "Our DFT code, r²SCAN+D3 single point with band energies (8 atoms, 250 k-points, bands at 71 k-points): 9 s on 4 vCPUs (AMD EPYC)"}, {"method": "r²SCAN+D4", "program": "our DFT code", "values": {"formation energy": -0.287}, "vCPU_hours": 0.068, "longest_run": "Our DFT code, r²SCAN+D4 single point (8 atoms, 5×5×5 k-mesh, spin-polarised, light settings): 9 s on 4 vCPUs (Intel Xeon)"}, {"method": "r²SCAN+rVV10", "program": "our DFT code", "values": {"formation energy": -0.285, "cohesive energy": 5.66}, "vCPU_hours": 0.073, "longest_run": "Our DFT code, r²SCAN+rVV10 single point with band energies (8 atoms, 250 k-points, bands at 71 k-points): 26 s on 4 vCPUs (Intel Xeon)"}, {"method": "r²SCAN-L", "program": "VASP 6.6.1", "notes": ["In our tests this functional took one or more elements, which it isn't run on, to energies that seem too low by over 0.1 eV per atom. A compound could do the same."], "values": {"formation energy": -0.212}}, {"method": "SCAN", "program": "VASP 6.6.1", "values": {"formation energy": -0.358}}], "hybrid functionals": [{"method": "B3LYP", "program": "our DFT code", "values": {"formation energy": -0.278}, "vCPU_hours": 1.3, "longest_run": "Our DFT code, B3LYP relaxation (8 atoms, 5×5×5 k-mesh, 5 steps): 1.8 min on 16 vCPUs (Intel Xeon)"}, {"method": "HSE06", "program": "our DFT code", "values": {"formation energy": -0.46}, "vCPU_hours": 1.8, "longest_run": "Our DFT code, HSE06 single point with band energies (8 atoms, 128 k-points, bands at 5 k-points): 96 s on 16 vCPUs (Intel Xeon)"}, {"method": "HSE06", "program": "VASP 6.6.1", "values": {"formation energy": -0.444}}, {"method": "HSE06+D3", "program": "our DFT code", "values": {"formation energy": -0.548}, "vCPU_hours": 1.3, "longest_run": "Our DFT code, HSE06+D3 relaxation (8 atoms, 5×5×5 k-mesh, 5 steps): 79 s on 16 vCPUs (Intel Xeon)"}, {"method": "HSEsol", "program": "our DFT code", "values": {"formation energy": -0.484}, "vCPU_hours": 1.8, "longest_run": "Our DFT code, HSEsol relaxation (8 atoms, 5×5×5 k-mesh, 5 steps): 2.0 min on 16 vCPUs (Intel Xeon)"}, {"method": "PBE0", "program": "our DFT code", "values": {"formation energy": -0.498}, "vCPU_hours": 1.3, "longest_run": "Our DFT code, PBE0 single point (8 atoms, 5×5×5 k-mesh, spin-polarised): 73 s on 16 vCPUs (Intel Xeon)"}, {"method": "r²SCAN0", "program": "our DFT code", "values": {"formation energy": -0.507}, "vCPU_hours": 1.5, "longest_run": "Our DFT code, r²SCAN0 single point (8 atoms, 5×5×5 k-mesh, spin-polarised): 1.9 min on 16 vCPUs (Intel Xeon)"}, {"method": "r²SCANh", "program": "our DFT code", "values": {"formation energy": -0.356}, "vCPU_hours": 1.9, "longest_run": "Our DFT code, r²SCANh single point, with its SCF unconverged (8 atoms, 5×5×5 k-mesh, spin-polarised): 72 s on 16 vCPUs (Intel Xeon)"}], "the RPA": [{"method": "RPA", "program": "VASP 6.6.1", "structure_from": "r²SCAN", "uncertainty_of_the_calculation": {"formation energy": 0.03, "cohesive energy": 0.14}, "notes": ["The RPA's orbitals, r²SCAN's and not PBEsol's, were chosen here partly because they matched measured energies and volumes slightly better, in tests that may have included this crystal."], "values": {"formation energy": -0.28, "cohesive energy": 5.5}}]}, "without_a_value": [{"methods": ["AFQMC on cohesion, on r²SCAN in our DFT code"], "why": "It gave no result. Our DFT code calculated the energy by auxiliary-field quantum Monte Carlo (AFQMC) for the structure that r²SCAN relaxed, in a supercell of 8 atoms at one k-point, with a basis made from PBEsol's orbitals. VASP carried it to the infinite crystal by the random-phase approximation (RPA) on Hartree–Fock orbitals. There is no value, since the walk, which has no constraint, lost its mean phase in this supercell, so that its energy may be off by more than its error. Its energies give a cohesive energy of 5.82 ± 0.17 eV per atom, which is too unsure to count as a value. On the same structure, Hartree–Fock gives 0.89 eV per atom, and with the RPA's correlation on its orbitals it gives 4.62."}, {"methods": ["diffusion Monte Carlo on cohesion, on r²SCAN in our DFT code, using Quantum ESPRESSO 7.5 only for DFT steps"], "why": "It gave no result. The calculation failed on RuGe in P2_13. It has almost no gap in LDA, whose orbitals this tool takes, and the tool is set up only for a clear one."}]}